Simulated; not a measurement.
{"series": "Wet etching by H₂O₂, as an oxidant, with 6 further water molecules: M(OH)₂ with two M′H₃ groups, one of which leaves", "what_changes": "the elements M and M′", "about": "These values are gathered from the members' own records, and the series may have further members that aren't given here. A pair of members is compared in the methods that have both. The methods disagree on it if two put it in opposite orders, each by more than any stated margin, and it's otherwise too close to tell if one is within that margin. Signs are counted likewise. A percentage is null where the mean size is within the margin. Agreement between methods doesn't show that they're right.", "quantities": [{"quantity": "the free-energy barrier at 25 °C, in kJ/mol, as the largest rise from the separate reactants, their complex or an intermediate", "methods_and_checks": ["Each cluster is a free molecule, whose name gives the bond that breaks after a dash, or as atoms 1 and 2 of its SMILES, and one step's rate isn't a film's etch rate. The functionals' values are def2-TZVPD single points by PySCF 2.15.1, in SMD water unless another continuum is named, on B3LYP-D4's structures, which a learned potential proposed, and with B3LYP-D4's vibrations. Any CCSD(T) is Psi4 1.11's DLPNO, with MP2's correction to the basis limit and ωB97M-V's solvation. The separate reactants are the cluster alone, and the etchant with its waters, each at 1 mol/L but for water, which is pure. Every method's barrier is along the path whose top is the lowest found by ωB97M-V, though it may start from a minimum beside that path, and every method's highest free energy is on that same path, which needn't be the lowest by the other methods. These calculations missed their check against measurements. ωB97M-V's barriers are 13 kJ/mol (17%) off on average for molecules in water, and order 49 of 53 clearly different pairs rightly, but its differences are about as far off as the measured ones are large. Against films' etch rates it's 27 kJ/mol (30%) off for Si, Ge and their compounds, and 44 (54%) too low for metals' oxides. It orders only 24 of 35 clear pairs of films rightly, and wrongly makes nitride faster than silica in dilute HF, and Ge slower than Si in H₂O₂.", "In our oxidations by peroxides, ωB97M-V is on average 14 kJ/mol (about 12% of the barrier) above CCSD(T) at 100 highest saddles whose O–O is over 1.7 Å, by up to 49, but on average level with it at 292 shorter ones. So a barrier with a long O–O is probably too high, and its choice between two mechanisms with unlike O–O lengths is unreliable.", "The products' complex is the lowest oxidised form that was found, which may lie further steps beyond the last saddle."], "members": [{"member": "Si(SiH₃)(OH)₂–SiH₃", "note": "Oxidation in several steps.", "ωB97M-V": 87.9, "PBE0-D3(BJ)": 74.3, "r²SCAN-D4": 54.5, "LC-ωPBE-D3(BJ)": 110.4, "ωB97M-V in C-PCM": 91.5}, {"member": "Si(GeH₃)(OH)₂–GeH₃", "note": "Oxidation in several steps.", "ωB97M-V": 81.6, "PBE0-D3(BJ)": 67.5, "r²SCAN-D4": 54.3, "LC-ωPBE-D3(BJ)": 101.4, "ωB97M-V in C-PCM": 90.8}, {"member": "Ge(SiH₃)(OH)₂–SiH₃", "note": "Oxidation in several steps.", "ωB97M-V": 81.8, "PBE0-D3(BJ)": 74.9, "r²SCAN-D4": 65.1, "LC-ωPBE-D3(BJ)": 105.7, "ωB97M-V in C-PCM": 91.6}], "agreement": {"margin": 4.0, "all methods": {"on_each_member's_sign": {"agree": 3, "disagree": 0}, "on_each_pair's_order": {"agree": 0, "disagree": 1, "too_close_to_tell": 2}}, "PBE0-D3(BJ) against ωB97M-V": {"on_each_member's_sign": {"agree": 3, "disagree": 0}, "on_each_pair's_order": {"agree": 1, "disagree": 0, "too_close_to_tell": 2}, "mean_difference": -11.5, "mean_absolute_difference_as_percent_of_the_mean_size": 13.8, "mean_absolute_difference_in_changes_between_members_as_percent_of_their_mean_size": 114.3}, "r²SCAN-D4 against ωB97M-V": {"on_each_member's_sign": {"agree": 3, "disagree": 0}, "on_each_pair's_order": {"agree": 0, "disagree": 1, "too_close_to_tell": 2}, "mean_difference": -25.8, "mean_absolute_difference_as_percent_of_the_mean_size": 30.8, "mean_absolute_difference_in_changes_between_members_as_percent_of_their_mean_size": 265.1}, "LC-ωPBE-D3(BJ) against ωB97M-V": {"on_each_member's_sign": {"agree": 3, "disagree": 0}, "on_each_pair's_order": {"agree": 2, "disagree": 0, "too_close_to_tell": 1}, "mean_difference": 22.1, "mean_absolute_difference_as_percent_of_the_mean_size": 26.3, "mean_absolute_difference_in_changes_between_members_as_percent_of_their_mean_size": 65.1}, "ωB97M-V in C-PCM against ωB97M-V": {"on_each_member's_sign": {"agree": 3, "disagree": 0}, "on_each_pair's_order": {"agree": 0, "disagree": 0, "too_close_to_tell": 3}, "mean_difference": 7.53, "mean_absolute_difference_as_percent_of_the_mean_size": 9.0, "mean_absolute_difference_in_changes_between_members_as_percent_of_their_mean_size": 98.4}}}, {"quantity": "the path's highest free energy above the separate reactants at 25 °C, in kJ/mol", "methods_and_checks": ["Each cluster is a free molecule, whose name gives the bond that breaks after a dash, or as atoms 1 and 2 of its SMILES, and one step's rate isn't a film's etch rate. The functionals' values are def2-TZVPD single points by PySCF 2.15.1, in SMD water unless another continuum is named, on B3LYP-D4's structures, which a learned potential proposed, and with B3LYP-D4's vibrations. Any CCSD(T) is Psi4 1.11's DLPNO, with MP2's correction to the basis limit and ωB97M-V's solvation. The separate reactants are the cluster alone, and the etchant with its waters, each at 1 mol/L but for water, which is pure. Every method's barrier is along the path whose top is the lowest found by ωB97M-V, though it may start from a minimum beside that path, and every method's highest free energy is on that same path, which needn't be the lowest by the other methods. These calculations missed their check against measurements. ωB97M-V's barriers are 13 kJ/mol (17%) off on average for molecules in water, and order 49 of 53 clearly different pairs rightly, but its differences are about as far off as the measured ones are large. Against films' etch rates it's 27 kJ/mol (30%) off for Si, Ge and their compounds, and 44 (54%) too low for metals' oxides. It orders only 24 of 35 clear pairs of films rightly, and wrongly makes nitride faster than silica in dilute HF, and Ge slower than Si in H₂O₂.", "In our oxidations by peroxides, ωB97M-V is on average 14 kJ/mol (about 12% of the barrier) above CCSD(T) at 100 highest saddles whose O–O is over 1.7 Å, by up to 49, but on average level with it at 292 shorter ones. So a barrier with a long O–O is probably too high, and its choice between two mechanisms with unlike O–O lengths is unreliable.", "The products' complex is the lowest oxidised form that was found, which may lie further steps beyond the last saddle."], "members": [{"member": "Si(SiH₃)(OH)₂–SiH₃", "ωB97M-V": 87.9, "PBE0-D3(BJ)": 74.3, "r²SCAN-D4": 54.5, "LC-ωPBE-D3(BJ)": 110.4, "ωB97M-V in C-PCM": 91.5}, {"member": "Si(GeH₃)(OH)₂–GeH₃", "ωB97M-V": 81.6, "PBE0-D3(BJ)": 67.5, "r²SCAN-D4": 54.3, "LC-ωPBE-D3(BJ)": 101.4, "ωB97M-V in C-PCM": 90.8}, {"member": "Ge(SiH₃)(OH)₂–SiH₃", "ωB97M-V": 81.8, "PBE0-D3(BJ)": 74.9, "r²SCAN-D4": 65.1, "LC-ωPBE-D3(BJ)": 105.7, "ωB97M-V in C-PCM": 91.6}], "agreement": {"margin": 4.0, "all methods": {"on_each_member's_sign": {"agree": 3, "disagree": 0}, "on_each_pair's_order": {"agree": 0, "disagree": 1, "too_close_to_tell": 2}}, "PBE0-D3(BJ) against ωB97M-V": {"on_each_member's_sign": {"agree": 3, "disagree": 0}, "on_each_pair's_order": {"agree": 1, "disagree": 0, "too_close_to_tell": 2}, "mean_difference": -11.5, "mean_absolute_difference_as_percent_of_the_mean_size": 13.8, "mean_absolute_difference_in_changes_between_members_as_percent_of_their_mean_size": 114.3}, "r²SCAN-D4 against ωB97M-V": {"on_each_member's_sign": {"agree": 3, "disagree": 0}, "on_each_pair's_order": {"agree": 0, "disagree": 1, "too_close_to_tell": 2}, "mean_difference": -25.8, "mean_absolute_difference_as_percent_of_the_mean_size": 30.8, "mean_absolute_difference_in_changes_between_members_as_percent_of_their_mean_size": 265.1}, "LC-ωPBE-D3(BJ) against ωB97M-V": {"on_each_member's_sign": {"agree": 3, "disagree": 0}, "on_each_pair's_order": {"agree": 2, "disagree": 0, "too_close_to_tell": 1}, "mean_difference": 22.1, "mean_absolute_difference_as_percent_of_the_mean_size": 26.3, "mean_absolute_difference_in_changes_between_members_as_percent_of_their_mean_size": 65.1}, "ωB97M-V in C-PCM against ωB97M-V": {"on_each_member's_sign": {"agree": 3, "disagree": 0}, "on_each_pair's_order": {"agree": 0, "disagree": 0, "too_close_to_tell": 3}, "mean_difference": 7.53, "mean_absolute_difference_as_percent_of_the_mean_size": 9.0, "mean_absolute_difference_in_changes_between_members_as_percent_of_their_mean_size": 98.4}}}, {"quantity": "the free energy of the whole reaction with the neutral reagent, between separate molecules with no explicit water at 25 °C, in kJ/mol", "methods_and_checks": ["Each cluster is a free molecule, whose name gives the bond that breaks after a dash, or as atoms 1 and 2 of its SMILES, and one step's rate isn't a film's etch rate. The functionals' values are def2-TZVPD single points by PySCF 2.15.1, in SMD water unless another continuum is named, on B3LYP-D4's structures, which a learned potential proposed, and with B3LYP-D4's vibrations. Any CCSD(T) is Psi4 1.11's DLPNO, with MP2's correction to the basis limit and ωB97M-V's solvation. The separate reactants are the cluster alone, and the etchant with its waters, each at 1 mol/L but for water, which is pure.", "Against eight measured equilibria, ωB97M-V's net reactions are 28 kJ/mol (109%) too favourable for the four in which HF replaces a borate's OH, and 6 (47%) off on average for the rest."], "members": [{"member": "Si(SiH₃)(OH)₂–SiH₃", "ωB97M-V": -546.1, "PBE0-D3(BJ)": -519.1, "r²SCAN-D4": -534.9, "LC-ωPBE-D3(BJ)": -534.3, "CCSD(T)": -556.0, "ωB97M-V in C-PCM": -548.6}, {"member": "Si(GeH₃)(OH)₂–GeH₃", "ωB97M-V": -470.1, "PBE0-D3(BJ)": -449.2, "r²SCAN-D4": -461.9, "LC-ωPBE-D3(BJ)": -463.4, "CCSD(T)": -476.9, "ωB97M-V in C-PCM": -467.3}, {"member": "Ge(SiH₃)(OH)₂–SiH₃", "ωB97M-V": -456.6, "PBE0-D3(BJ)": -434.8, "r²SCAN-D4": -448.8, "LC-ωPBE-D3(BJ)": -449.6, "CCSD(T)": -465.3, "ωB97M-V in C-PCM": -457.1}], "agreement": {"margin": 4.0, "all methods": {"on_each_member's_sign": {"agree": 3, "disagree": 0}, "on_each_pair's_order": {"agree": 3, "disagree": 0}}, "PBE0-D3(BJ) against ωB97M-V": {"on_each_member's_sign": {"agree": 3, "disagree": 0}, "on_each_pair's_order": {"agree": 3, "disagree": 0}, "mean_difference": 23.2, "mean_absolute_difference_as_percent_of_the_mean_size": 4.7, "mean_absolute_difference_in_changes_between_members_as_percent_of_their_mean_size": 6.8}, "r²SCAN-D4 against ωB97M-V": {"on_each_member's_sign": {"agree": 3, "disagree": 0}, "on_each_pair's_order": {"agree": 3, "disagree": 0}, "mean_difference": 9.07, "mean_absolute_difference_as_percent_of_the_mean_size": 1.8, "mean_absolute_difference_in_changes_between_members_as_percent_of_their_mean_size": 3.8}, "LC-ωPBE-D3(BJ) against ωB97M-V": {"on_each_member's_sign": {"agree": 3, "disagree": 0}, "on_each_pair's_order": {"agree": 3, "disagree": 0}, "mean_difference": 8.5, "mean_absolute_difference_as_percent_of_the_mean_size": 1.7, "mean_absolute_difference_in_changes_between_members_as_percent_of_their_mean_size": 5.7}, "CCSD(T) against ωB97M-V": {"on_each_member's_sign": {"agree": 3, "disagree": 0}, "on_each_pair's_order": {"agree": 3, "disagree": 0}, "mean_difference": -8.47, "mean_absolute_difference_as_percent_of_the_mean_size": 1.7, "mean_absolute_difference_in_changes_between_members_as_percent_of_their_mean_size": 3.5}, "ωB97M-V in C-PCM against ωB97M-V": {"on_each_member's_sign": {"agree": 3, "disagree": 0}, "on_each_pair's_order": {"agree": 3, "disagree": 0}, "mean_difference": -0.0667, "mean_absolute_difference_as_percent_of_the_mean_size": 0.4, "mean_absolute_difference_in_changes_between_members_as_percent_of_their_mean_size": 5.9}}}]}